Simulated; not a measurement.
{"formula": "BaCu4As2", "space_group": "Cmmm", "property": "relaxed structure and formation energy", "method": {"name": "r²SCAN", "program": "dft", "known_error": "On compounds other than oxides and halides in our tests, it missed measured formation enthalpies by 0.06 eV per atom and volumes by 1.6% on average. Its competing phases and elements may have used any of our builds. Put on one zero, their energies agreed within 0.13 meV per atom in nine of ten, but about one magnetic run in fifty ended in another state."}, "notes": ["A learned potential took the relaxation's first steps, and DFT finished it. No distortion of lower symmetry was looked for, except any that an order of spins or orbitals brings, so the crystal may be unstable against one.", "The hull is built from a list of measured and predicted phases of these elements, in the same method. Most of those were relaxed by a learned potential and then loosely by DFT, which in a few left the potential's cell as it was.", "In our tests the cohesive energies of 22 transition metals missed by 0.4 eV per atom on average, and a compound carries its elements' errors in proportion.", "The states at the Fermi level are averaged over about 0.1 eV.", "A label such as Cu1 counts that element's sites, in the structure's order.", "The formation energy is relative to bcc Ba, fcc Cu and black As (not its usual form)."], "caution": "Some of these results are doubtful; see the notes after them.", "values": {"formation_energy_eV_per_atom": -0.427, "energy_above_hull_meV_per_atom": 18, "cohesive_energy_eV_per_atom": 3.76, "band_gap_eV": 0.0, "states_at_fermi_level_per_eV_per_atom": 0.4, "unenhanced_sommerfeld_coefficient_mJ_per_K2_per_mol_of_atoms": 0.94, "density_g_per_cm3": 6.95, "volume_Å3_per_atom": 18.47, "magnetic_order": "none", "dimensions_of_bonding": 3, "is_polar": false, "nearest_neighbours_Å": {"Cu–As": 2.4, "Ba–As": 3.44}, "neighbours": {"Ba": "8 As at 3.44 Å [BaAs₈ cube]", "Cu1": "2 As at 2.40 Å and 8 Cu (2 at 2.56, 2 at 2.58 and 4 at 2.90 Å)", "Cu2": "3 As (2 at 2.41 and 1 at 2.71 Å) and 8 Cu (2 at 2.48, 2 at 2.56 and 4 at 2.90 Å)", "As": "5 Cu (2 at 2.40, 2 at 2.41 and 1 at 2.71 Å) and 4 Ba at 3.44 Å"}, "shortest_distances_of_other_pairs_Å": {"Ba–Cu": 3.67}, "lowest_mixture_of_other_formulas": [{"formula": "Ba2Cu3As4", "space_group": "Ibam", "share_of_atoms": 0.643, "formation_energy_eV_per_atom": -0.692, "structure_is_by_analogy": true}, {"formula": "Cu", "share_of_atoms": 0.357}], "energy_above_that_mixture_meV_per_atom": 18}, "measured": ["Measured on BaCu4As2 (R-3m): volume 18.09 Å³/atom (diffraction)."], "structure": {"cell": {"a": 4.06, "b": 15.39, "c": 4.138}, "sites": [["Ba", "2a", 0, 0, 0], ["Cu", "4i", 0, 0.3017, 0], ["Cu", "4j", 0, 0.2039, 0.5], ["As", "4j", 0, 0.38, 0.5]], "relaxed_in": "r²SCAN", "before_relaxation": {"source": "a calculated one from the Alexandria database", "space_group": "Cmmm", "cell": {"a": 4.172, "b": 15.034, "c": 4.192}, "sites": [["Ba", "2a", 0, 0, 0], ["Cu", "4i", 0, 0.3018, 0], ["Cu", "4j", 0, 0.201, 0.5], ["As", "4j", 0, 0.3835, 0.5]]}}, "notes_on_the_results": {"notes": ["Through its 8 As, Ba shares faces with 4 Ba, edges with 4 Ba and 8 Cu, and corners with 24 Cu. Through its 2 As, Cu1 shares edges with 2 Ba, and corners with 4 Ba and 8 Cu (Cu–As–Cu 60 to 120°). Through its 3 As, Cu2 shares edges with 2 Ba and 2 Cu, and corners with 8 Ba and 8 Cu (Cu–As–Cu 60 to 115°).", "Learned potentials relaxed some other structures of this formula and put them higher, and DFT didn't calculate them, so one may still be lower. The nearest is in space group R-3m, and is estimated to lie about 25 meV per atom higher.", "The relaxed crystal is itself among the listed phases, one from Alexandria.", "No lower state came from starting with parallel spins."]}, "run_times": {"relaxation_and_ground_state": ["The learned potential PET-MAD, first guess at the structure, which DFT may not use (7 atoms): 18 s on 4 vCPUs (AMD EPYC).", "r²SCAN single point, 5 runs (7 atoms): from 9 s (280 k-points, light settings) to 21 s (672 k-points) on 4 vCPUs (AMD EPYC), summing to 71 s.", "r²SCAN relaxation, 2 runs (7 atoms, 5 steps): 10 s (320 k-points) and 16 s (672 k-points) on 16 vCPUs (AMD EPYC).", "r²SCAN single point with band energies (7 atoms, 384 k-points, bands at 302 k-points): 9 s on 16 vCPUs (AMD EPYC).", "Together these used 15 vCPU-minutes."]}}